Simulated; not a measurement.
{"property": "capture of carriers at a defect's level", "host": "Hf₀.₅Zr₀.₅O₂ in hafnia's polar orthorhombic form, with Hf and Zr in alternate (001) planes", "formula": "HfZrO4", "space_group": "Pc", "defect": "Y on a site of Zr next to an interstitial H", "symbol": "Y_Zr–H_i", "level": "(0/-1)", "series": ["Capture at the levels of Y_Zr–H_i in Hf₀.₅Zr₀.₅O₂ in hafnia's polar orthorhombic form, with Hf and Zr in alternate (001) planes", "Capture at the (0/-1) level of Y_Zr in Hf₀.₅Zr₀.₅O₂ in hafnia's polar orthorhombic form, with Hf and Zr in alternate (001) planes, alone and with a neighbouring defect", "Capture at the (0/-1) level of H_i in Hf₀.₅Zr₀.₅O₂ in hafnia's polar orthorhombic form, with Hf and Zr in alternate (001) planes, alone and with a neighbouring defect"], "method": "Every value is calculated by DFT, and not measured, in our plane-wave PAW DFT code. Each is under its method's name: the screened hybrid HSE06; DD-r²SCAN, which is r²SCAN with a share of 1/ε∞ = 0.205 of unscreened exact exchange; the middle-range hybrid HISS; or plain r²SCAN, whose gap is too narrow. The cell has 144 sites, on r²SCAN's lattice, with one mean-value k-point and smooth cutoffs centred on 510 eV (HSE06 and HISS) and 540 eV (DD-r²SCAN and r²SCAN). Each charge's start came from a search of many sites, shapes and spins in r²SCAN and HSE06, on an earlier build. HSE06 relaxed those starts. To find two states that a downhill path joins, one charge's structure is then given the other charge and relaxed. Each method relaxed both states at those spins, and followed each along the line through the minima, with closed shells kept unpolarised. Lower electronic states were searched for at both minima's structures, and not at the other points. The points take a looser SCF tolerance than the default, which moved a test's energy by under 0.2 meV. Where the carrier leaves its orbital on the defect, the difference of the two curves is extended as a straight line. Levels have Kumagai and Oba's correction (Phys. Rev. B 89, 195205), and count from that method's own band edges. The ions beyond the cell are added, as a second vibration that a point charge displaces, to the relaxation energies, Huang–Rhys factors, light, barriers and cross-sections. Cross-sections follow Alkauskas, Yan and Van de Walle (Phys. Rev. B 90, 075202), on each method's anharmonic curves. All take HSE06's electron–phonon coupling with the bands within 26 meV of the edge, uncorrected for the cell's charge, and a point charge's Sommerfeld factor at HSE06's harmonic mean mass. That analysis is by our own code. There is no spin–orbit coupling, dispersion term, vibrational entropy or narrowing of the gap by vibrations.", "lab_check": {"result": "This kind missed most of the marks that were set before it was compared with measurements. Only its levels passed. The figures are HSE06's, mostly for Si, Ge and GaN, and no gate oxide or silicon nitride was checked.", "levels": "Passed in HSE06 and DD-r²SCAN, and missed in the other two. 55 of 57 were found, and missed by 0.13 eV on average (10% of the gap), and by up to 0.67. DD-r²SCAN's missed by 0.13, HISS's by 0.18 and r²SCAN's by 0.28. Differences within a host missed by 0.14 eV, which is 90% of their mean size, though those over 0.2 eV had the right sign in 93% of pairs. The only three in oxides (Ga₂O₃ and ZnO) were all about 0.4 eV too shallow (34 to 71% of their depth). HSE06's gaps of GaN and AlN are 8% too narrow, and the other hybrids' 5 to 16% too wide. Oxides' gaps may be further off.", "relaxation_energies": "Missed. 20 were too large by 0.17 eV on average (53% of the measured mean), as an offset and not a factor, and the other hybrids' were larger still. In GaN about 0.07 eV of that comes from how the measured ones are defined. Changes within a host were good to 28%, and those over 0.1 eV had the right sign in 96% of pairs. Ten phonon energies were 37% too low, largely as they leave out the ions beyond the cell.", "light": "Missed. All 16 energies were too low, by 0.45 eV on average (17%; DD-r²SCAN's missed by 12% and HISS's by 11%) and by up to 1.3 in ZnO, though changes over 0.2 eV within a host all had the right sign. Ten widths in GaN were within 11% on average, but their order was unreliable.", "cross_sections": "Missed badly. 30 of 44 got a value. The 16 that release under three times their relaxation energy were off by a median factor of 10, and by up to 10⁵. The other 14 were off by a median factor of about 6,000, and by up to 10¹⁰ or more, nearly all too low, as were all 7 at attractive centres.", "barriers": "Missed. The cross-sections' own had a value for only 11, which missed by 0.02 eV on average, or as much as their size. Of the 16 classical barriers on the curves, 8 were under 0.1 eV, and the rest were 0.12 to 2.3 eV. So a high barrier or a small cross-section here doesn't show that the real capture is slow."}, "known_error": "A random sample, of 69 levels of 25 defects, was repeated in HSE06 in a cell about twice as large, at one k-point. In gaps over 2 eV the levels moved by 0.3% of the gap on average, the relaxation energies by 1.5% of their mean and the barriers by 5% of theirs. In narrower gaps those were 1.3%, 7% and 27%, the last mostly in a few cases. Cross-sections typically moved under twofold, but at worst by over 10⁵ (in Ge). By the later, fuller set of those repeats, about one in nine distances between the minima, and one in seven Huang–Rhys factors, moved by 10% or more. Searching 26 crossings in all coordinates changed their barriers by about 20% of their mean, and lowered 5 by over 0.1 eV. In a small cell, VASP's HSE06 repeated 172 sums of the two relaxation energies to 0.3% of their mean in the wider gaps, and to 0.5% in the narrower. In one more it ended in another electronic state, and was 55% higher. A barrier that rests on an extended curve is rough. Searching 61 defects again, with three times the random moves, found a lower state at 7 of their 183 stable charges (4%).", "definitions": "Q is the mass-weighted distance along the straight line from the higher charge's minimum (x = 0) to the lower's (x = 1). A charge's relaxation energy is its energy at the other's structure above its own minimum. Its phonon energy is from the cell's curvature along Q about that minimum, and its Huang–Rhys factor counts the phonons in its relaxation. A barrier on the curves is the least classical energy at which the two states meet, with the carrier at its band's edge. Tunnelling or a crossing off the line can make a real activation energy far lower, and a repulsive centre's field adds to it. Marcus's is (released − λ)²/4λ, for the mean relaxation energy λ, where the two are within twofold. A capture is inverted if it releases more than the final charge's relaxation energy. Light's energies are vertical ones, between the level and that band's edge. They're given where they lie in the gap and both charges keep the carrier on the defect, and don't show that it glows. A width is at half height, for a Gaussian. It takes one vibration along the line for all those in the cell, and so is narrower than they would give wherever soft and stiff ones both take part. A cross-section is for direct capture by many phonons alone, into one final structure, and is the coefficient over √(3kT/m), with the density-of-states mass. It leaves out capture through excited or hydrogen-like states, other vibrations, Auger capture and light, so a real one can be far larger. The carrier is taken to be in its band, though many oxides trap holes by themselves. A host's atom between the sites, with an empty site beside it, has sometimes just swung aside by about 1 Å, with its bonds whole. A small v is a vacancy.", "notes_with_values_in_HSE06_unless_they_name_another_method": ["In this host HSE06 traps a hole with no defect, about 0.35 eV from its band's edge. So a defect binds one only by as much as its level is deeper than that.", "Some of these results are doubtful; see the notes after them."], "band_gap_eV": {"HSE06": 5.62, "DD-r²SCAN": 6.33, "HISS": 6.49, "r²SCAN": 4.47}, "level_above_valence_band_eV": {"HSE06": 5.44, "DD-r²SCAN": 5.83, "HISS": 6.17, "r²SCAN": 4.57}, "distance_between_the_minima_u½Å": {"HSE06": 2.0, "DD-r²SCAN": 1.98, "HISS": 1.81, "r²SCAN": 1.95}, "longest_move_of_an_atom_Å": {"HSE06": 0.44, "DD-r²SCAN": 0.47, "HISS": 0.44, "r²SCAN": 0.47}, "part_of_each_relaxation_energy_from_ions_beyond_the_cell_eV": 0.29, "states": [{"charge": 0, "net_spin_μB": 0, "structure_in_HSE06": "One H lies between the sites, with 1 O at 0.97 Å. One Y lies on a 7-fold site of Zr, with 7 O at 2.15 to 2.41 Å and 1 H at 2.42 Å. Those two atoms are 2.42 Å apart.", "relaxation_energy_eV": {"HSE06": 1.21, "DD-r²SCAN": 1.28, "HISS": 1.21, "r²SCAN": 1.17}, "phonon_energy_meV": {"HSE06": 46, "DD-r²SCAN": 48, "HISS": 52, "r²SCAN": 46}, "Huang_Rhys_factor": {"HSE06": 23.0, "DD-r²SCAN": 24.0, "HISS": 21.0, "r²SCAN": 23.0}}, {"charge": -1, "net_spin_μB": 1, "structure_in_HSE06": "One H lies between the sites, with 1 O at 1.01 Å. One Y lies on a 7-fold site of Zr, with 7 O at 2.15 to 2.35 Å and 1 H at 2.69 Å. Those two atoms are 2.69 Å apart.", "relaxation_is_a_rough_one_from_an_extended_curve_in": "HSE06, DD-r²SCAN, HISS and r²SCAN", "relaxation_energy_eV": {"HSE06": 0.89, "DD-r²SCAN": 1.0, "HISS": 1.0, "r²SCAN": 1.01}, "phonon_energy_meV": {"HSE06": 43, "DD-r²SCAN": 46, "HISS": 48, "r²SCAN": 40}, "Huang_Rhys_factor": {"HSE06": 18.0, "DD-r²SCAN": 19.0, "HISS": 18.0, "r²SCAN": 22.0}}], "electron_capture": {"reaction": "Y_Zr–H_i(0) + e⁻ → Y_Zr–H_i(-1)", "centre": "neutral", "energy_released_eV": {"HSE06": 0.18, "DD-r²SCAN": 0.5, "HISS": 0.33, "r²SCAN": -0.11}, "barrier_rests_on_an_extended_curve_in": "HSE06, DD-r²SCAN, HISS and r²SCAN", "barrier_on_the_curves_eV": {"DD-r²SCAN": 0.07}, "Marcus's_barrier_eV": {"HSE06": 0.18, "DD-r²SCAN": 0.09, "HISS": 0.14, "r²SCAN": 0.33}, "absorbed_light_that_frees_the_carrier_eV": {"HSE06": 1.38, "DD-r²SCAN": 1.78, "HISS": 1.54, "r²SCAN": 1.06}, "direct_multiphonon_cross_section_at_300_K_cm²": {"HSE06": 1.2e-16, "DD-r²SCAN": 4e-15, "HISS": 4e-16, "r²SCAN": 1.7e-19}, "its_range_among_the_hybrids_in_decades": 1.5, "in_HSE06": {"coupling_eV_per_u½Å": 0.063, "coupling_taken_at": "Y_Zr–H_i(-1)", "Sommerfeld_factor_at_300_K": 1.0, "coefficient_at_300_K_cm³_per_s": 1e-09, "cross_section_cm²": {"150 K": 1.7e-17, "450 K": 3.7e-16}, "its_activation_energy_near_300_K_eV": 0.08}}, "hole_capture": {"reaction": "Y_Zr–H_i(-1) + h⁺ → Y_Zr–H_i(0)", "centre": "attractive", "energy_released_eV": {"HSE06": 5.44, "DD-r²SCAN": 5.83, "HISS": 6.17, "r²SCAN": 4.57}, "barrier_rests_on_an_extended_curve_in": "r²SCAN", "barrier_on_the_curves_eV": {"HSE06": "over 2.5", "DD-r²SCAN": "over 2.5", "HISS": "over 2.5"}, "Marcus's_barrier_eV": {"HSE06": "over 2.5", "DD-r²SCAN": "over 2.5", "HISS": "over 2.5", "r²SCAN": "over 2.5"}, "emitted_light_eV": {"HSE06": 4.23, "DD-r²SCAN": 4.55, "HISS": 4.96, "r²SCAN": 3.41}, "its_width_at_0_K_eV": {"HSE06": 0.63, "DD-r²SCAN": 0.65, "HISS": 0.63, "r²SCAN": 0.64}, "doubts_on_the_cross_section": "In HSE06 the capture releases over three times its relaxation energy, where one vibration gives far too little, and other routes usually take over. The coupling along the line is very weak, as it is where symmetry forbids it, so other vibrations, or a band just past the edge, may carry the capture. An attractive centre often captures much faster through its hydrogen-like states.", "direct_multiphonon_cross_section_at_300_K_cm²": {"HSE06": "under 1e-24", "DD-r²SCAN": "under 1e-24", "HISS": "under 1e-24", "r²SCAN": "under 1e-24"}, "in_HSE06": {"coupling_eV_per_u½Å": 0.0002, "coupling_taken_at": "Y_Zr–H_i(-1)", "Sommerfeld_factor_at_300_K": 9.0}}, "agreement_between_methods": {"the_level_lies": {"in the gap's upper half": "HSE06, DD-r²SCAN and HISS", "outside the gap": "r²SCAN"}, "the_lower_barrier_on_the_curves_is": {"the electron's": "HSE06, DD-r²SCAN, HISS and r²SCAN"}, "the_electron's_capture_is": {"not inverted": "HSE06, DD-r²SCAN, HISS and r²SCAN"}, "the_hole's_capture_is": {"inverted": "HSE06, DD-r²SCAN, HISS and r²SCAN"}, "range_of_λ_among_the_hybrids_as_percent_of_its_mean": 8}, "atoms_in_HSE06": {"orbital_that_takes_the_carrier": "By Löwdin's projections at x = 0.5 and one k-point, which can make like atoms differ, it has 47% on Zr1 (mostly d), 5% on Zr2 (mostly d) and 5% on Zr3 (mostly d), and 11% on the half of the atoms that is furthest from the defect.", "bonds_and_near_distances_that_change_most_Å_from_0_to_-1": ["Zr1–H1 2.886 → 2.501", "Hf2–H1 2.694 → 2.397", "H1–Y1 2.418 → 2.689", "O11–Zr4 2.287 → 2.136", "Zr1–O12 2.135 → 2.225", "O11–Zr1 2.146 → 2.208"], "columns": "atom | place at x = 0, in Å from the defect's middle | move to x = 1, in Å | moments at x = 0 and 1, in μB | Bader charges likewise", "nearest_atoms": ["H1 | 0.12 0.22 1.18 | -0.30 0.07 0.32 | 0.00 0.07 | 0.57 0.44", "Y1 | -0.12 -0.22 -1.18 | 0.02 0.02 0.05 | 0.00 0.01 | 2.26 2.27", "O1 | -0.63 0.79 0.94 | -0.06 0.10 -0.07 | 0.00 0.08 | -1.33 -1.33", "O2 | 1.27 -1.20 0.26 | 0.03 -0.02 -0.01 | 0.00 0.01 | -1.41 -1.41", "O3 | 0.77 1.62 -1.85 | 0.01 0.00 -0.01 | 0.00 0.00 | -1.38 -1.38", "O4 | -1.28 -1.66 -2.42 | 0.01 0.01 0.02 | 0.00 0.00 | -1.40 -1.41", "O5 | 1.89 1.49 0.75 | 0.01 0.01 -0.02 | 0.00 0.00 | -1.39 -1.39", "O6 | -1.97 0.85 -1.86 | 0.01 0.00 0.00 | 0.00 0.00 | -1.37 -1.37", "O7 | 1.51 -1.27 -2.40 | 0.00 0.00 0.00 | 0.00 0.00 | -1.39 -1.39", "O8 | -1.44 -1.55 0.23 | 0.01 0.02 0.01 | 0.00 0.01 | -1.40 -1.40", "Hf1 | 0.25 2.65 1.50 | 0.01 0.01 -0.01 | 0.00 0.02 | 2.77 2.76", "O9 | 1.43 -1.16 2.75 | 0.05 -0.08 0.00 | 0.00 0.03 | -1.39 -1.40", "O10 | 0.71 1.53 3.29 | 0.02 0.03 -0.02 | 0.00 0.02 | -1.37 -1.38", "O11 | -1.18 -1.54 2.74 | -0.10 -0.16 0.04 | 0.00 0.05 | -1.39 -1.41", "Hf2 | -2.52 -0.25 1.51 | 0.00 0.00 0.01 | 0.00 0.05 | 2.77 2.75", "Hf3 | 0.19 -2.57 1.47 | 0.00 0.04 0.01 | 0.00 0.05 | 2.77 2.75", "Zr1 | -0.15 -0.17 4.03 | -0.01 -0.05 -0.08 | 0.00 0.43 | 2.74 2.42", "Zr2 | 2.49 2.49 4.01 | -0.02 -0.01 -0.01 | 0.00 0.02 | 2.74 2.73", "Zr3 | -2.78 2.49 4.02 | 0.01 -0.01 0.00 | 0.00 0.02 | 2.74 2.73", "O12 | -0.71 0.83 5.83 | -0.03 0.03 -0.02 | 0.00 0.01 | -1.38 -1.38", "Zr4 | -2.77 -2.57 4.03 | -0.01 -0.01 0.00 | 0.00 0.02 | 2.74 2.73"]}, "curves_in_HSE06": {"columns": "x | Q in u½Å | the cell's energy in eV above its own minimum, of Y_Zr–H_i(0) | of Y_Zr–H_i(-1). Brackets mark a point that the curve leaves out, as one charge's electrons are changing their state there or before it, and a dash one that wasn't obtained.", "points": ["-1.42 | -2.83 | 2.565 | (2.705)", "-1.05 | -2.09 | 1.395 | (1.559)", "-0.71 | -1.42 | 0.622 | (0.805)", "-0.39 | -0.78 | 0.173 | (0.371)", "0.00 | 0.00 | 0.000 | (0.206)", "0.25 | 0.50 | 0.059 | (0.233)", "0.50 | 1.00 | 0.227 | 0.155", "0.75 | 1.50 | 0.506 | 0.047", "1.00 | 2.00 | 0.920 | 0.000", "1.45 | 2.89 | 2.067 | 0.201", "1.76 | 3.52 | 3.191 | 0.610", "2.14 | 4.27 | 4.820 | 1.393", "2.55 | 5.09 | 6.799 | 2.590"]}, "host_crystal": {"primitive_cell_Å": ["0.0000 5.0511 0.0000", "-0.0077 0.0000 5.0781", "5.2654 0.0000 -0.0080"], "supercell_matrix": [[-2, 1, -1], [1, -2, -1], [-1, -2, 1]], "nearest_image_Å": 12.5, "means_over_directions_in_r²SCAN": {"optical_permittivity": 4.88, "static_permittivity": 23.6, "mean_longitudinal_optical_phonon_meV": 83}, "masses_of_one_band_and_valley_in_HSE06": {"electron": {"density_of_states": 1.8, "harmonic_mean": 1.8}, "hole": {"density_of_states": 2.5, "harmonic_mean": 1.7}}}, "notes_on_the_results": {"notes_with_values_in_HSE06_unless_they_name_another_method": ["Y_Zr–H_i(-1) is never the lowest charge (a negative U), by at least 1.40 eV: 0 and -2 are equal at 4.04 eV from the valence band's edge.", "In r²SCAN the level lies outside the gap, so one of the two charges would give up its carrier to a band.", "With no defect, this host traps electrons in HSE06, and this level is little deeper than that, if at all. "]}, "run_times": ["HSE06 relaxation and search for lower electronic states in our DFT code, 3 runs (145 atoms): 28 to 30 s each on one H100.", "HSE06 in our DFT code: both charges' relaxations, the points of both curves, and the searches for lower electronic states (145 atoms): 210 s on one H100.", "HSE06 relaxation of the perfect supercell, and band edges in the primitive cell, in our DFT code (144 atoms): 24 s on one H200.", "HSE06 electron–phonon couplings with the band edges in our DFT code (145 atoms): 105 s on one H100.", "DD-r²SCAN in our DFT code: both charges' relaxations, the points of both curves, and the searches for lower electronic states (145 atoms): 258 s on one H100.", "DD-r²SCAN relaxation of the perfect supercell, and band edges in the primitive cell, in our DFT code (144 atoms): 24 s on one H200.", "HISS in our DFT code: both charges' relaxations, the points of both curves, and the searches for lower electronic states (145 atoms): 287 s on one H100.", "HISS relaxation of the perfect supercell, and band edges in the primitive cell, in our DFT code (144 atoms): 34 s on one H200.", "r²SCAN in our DFT code: both charges' relaxations, the points of both curves, and the searches for lower electronic states (145 atoms): 940 s on 32 vCPUs (AMD EPYC 9755).", "r²SCAN relaxation of the perfect supercell, and band edges in the primitive cell, in our DFT code (144 atoms): 17 s on 32 vCPUs (AMD EPYC)."]}